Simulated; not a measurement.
{"formula": "YPt7Sb2", "space_group": "I4/mmm", "property": "orbital make-up of the electronic states", "method": {"name": "r²SCAN, with Löwdin's projections of the states", "program": "our DFT code", "known_error": "In our tests on 61 crystals, our DFT code and VASP agreed within 0.05 eV on a centre and 1 point on a share nine times in ten, but another choice of orbitals often changes a share by 10 to 60% of itself, and typically moves a centre by 0.1 eV, or by 0.3 for an early metal's d and 0.7 for a metal's p."}, "notes": ["Our DFT code projects the states on free atoms' orbitals, made orthogonal by Löwdin's method, and our own script averages over energy, so counts and shares are approximate.", "A shell's centre is the mean energy of the middle 80% of its filled states, over all its element's atoms, and its marks are the means around their 10% and 90% points. Its count includes its share of the bonds, so a formally empty shell has one too.", "Energies are from the Fermi level, and states are counted down to −12 eV, or −17 for Y 4d, Sb 5s and Sb 5p. A shell may have gaps between its marks, so its centre is a mean and needn't be a level. Weight in a distant band can pull a mark far out, and the centre too.", "Densities of states are of both spins, and are converged to about 5%, except beside narrow peaks and in dips. Those at the Fermi level are averaged over about 0.1 eV, so beside a steep edge they take in its tail.", "The rest of the states lies in shells that aren't named, such as most elements' outer s, or in no orbital, as between the atoms. Most metals' empty p shells aren't projected on, so their neighbours' counts and shares take in part of that weight.", "The d shell of Y is wide enough to take in part of the neighbours' states, so its weight in the filled states and at the Fermi level can be too high.", "These states are calculated without spin–orbit coupling, which would split Pt 5d and Sb 5p."], "values": {"filled_shells": {"Y 4d": {"electrons_per_atom": 2.2, "centre_eV": -3.46, "lower_mark_eV": -5.8, "upper_mark_eV": -0.8}, "Pt 5d": {"electrons_per_atom": 9.0, "centre_eV": -3.31, "lower_mark_eV": -5.4, "upper_mark_eV": -1.5}, "Sb 5s": {"electrons_per_atom": 1.6, "centre_eV": -10.58, "lower_mark_eV": -11.9, "upper_mark_eV": -3.2}, "Sb 5p": {"electrons_per_atom": 3.2, "centre_eV": -4.92, "lower_mark_eV": -7.0, "upper_mark_eV": -1.1}}, "states_at_the_fermi_level_per_eV_per_atom": 0.27, "mean_states_per_eV_per_atom_in_ranges_from_the_fermi_level": {"−1.5 to 0 eV": 0.56, "−0.3 to 0 eV": 0.37, "0 to 0.3 eV": 0.2, "0 to 1.5 eV": 0.34}, "shares_at_the_fermi_level_percent": {"Pt 5d": 50, "Sb 5p": 20, "Y 4d": 8, "Sb 5s": 2, "the rest": 20}, "states_at_the_fermi_level_per_eV_per_atom_of_its_element": {"Y 4d": 0.22, "Pt 5d": 0.2, "Sb 5s": 0.033, "Sb 5p": 0.27}}, "structure": {"cell": {"a": 4.031, "c": 22.779}, "sites": [["Y", "2a", 0, 0, 0], ["Pt", "2b", 0, 0, 0.5], ["Pt", "4d", 0, 0.5, 0.25], ["Pt", "8g", 0, 0.5, 0.0926], ["Sb", "4e", 0, 0, 0.33]], "relaxed_in": "r²SCAN", "starting_structure": "a calculated one from the Alexandria database"}, "ground_state": {"method": "r²SCAN", "program": "our DFT code", "energy_above_hull_meV_per_atom": 12, "magnetic_order": "none"}, "notes_on_the_results": {"notes": ["Within 1.5 eV of the Fermi level the density of states, per eV and atom and averaged over about 0.1 eV, is highest (0.82) at −1.10 eV. Within 1.5 eV of the Fermi level it is lowest (0.12) at +0.35 eV."]}, "run_times": {"this_property": ["Our DFT code, r²SCAN single point with density of states (10 atoms, 9×9×9 k-mesh, 17×17×17 k-mesh for the density of states): 41 s on 16 vCPUs (AMD EPYC)."]}}